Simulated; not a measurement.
{"series": "Crystals in Pnma with 4 Nb, 4 Si and 4 X in the primitive cell: Hall coefficients", "what_changes": "the element X, and at times its site or the structure's type", "about": "These values are gathered from the members' own records, and the series may have further members that aren't given here. A pair of members is compared in the methods that have both. The methods disagree on it if two put it in opposite orders, each by more than any stated margin, and it's otherwise too close to tell if one is within that margin. Signs are counted likewise. A percentage is null where the mean size is within the margin. Agreement between methods doesn't show that they're right.", "quantities": [{"quantity": "the mean weak-field Hall coefficient at 295 K, for equal mean free paths, in 1e-10 m³/C", "methods_and_checks": ["Plane-wave PAW DFT, on perfect crystals at zero pressure, some of which may really be disordered, or stable only at another pressure or temperature. The main method is r²SCAN. Every method takes the main one's 0 K lattice. The transport is semiclassical, and the scattering isn't calculated: all states are assumed to have equal paths. The mean is a third of the Hall tensor's trace, and is negative for electrons. Our Hall coefficients missed their lab check, which was fixed beforehand for equal paths. In 15 nonmagnetic compounds at room temperature, two of them silicides and none an aluminide, the main method's differed from the measured ones by a median 59%, with one sign wrong, and 5 of 14 elements' signs were wrong too. For equal times the compounds' differed by 57%, with no sign wrong. With the phonons' own scattering they differed by 39%, with no sign wrong, in the 14 that gave a value. Most of the measurements are of films or were read off figures, and three doubtful ones were left out. Other studies of three of our worst misses, which we looked for only afterwards, differ from those used by up to tenfold and lie nearer to ours, so these figures may overstate our errors up to twofold."], "members": [{"member": "NbCoSi (Pnma)", "note": "In HSE06 the program warned of a possible lower state, with a gap or unpaired spins, though true metals can get that warning too. None was searched for. The mean Hall coefficient's sign depends on the scattering: r²SCAN's for equal paths is the opposite of that for equal times, and so may be wrong. In r²SCAN its bands' parts of the mean Hall coefficient for equal paths nearly cancel, so unequal scattering could change even its sign.", "r²SCAN": 4.3, "PBEsol": 5.86, "LAK": 4.05, "HSE06": 1.71, "r²SCAN with spin–orbit coupling": 4.35}, {"member": "NbNiSi (Pnma)", "note": "In HSE06 the program warned of a possible lower state, with a gap or unpaired spins, though true metals can get that warning too. None was searched for. For a field along at least one axis, the Hall coefficient's sign depends on the scattering. In r²SCAN its bands' parts of the mean Hall coefficient for equal paths nearly cancel, so unequal scattering could change even its sign.", "r²SCAN": -1.64, "PBEsol": -1.48, "LAK": -1.83, "HSE06": -2.1, "r²SCAN with spin–orbit coupling": -1.61}, {"member": "NbRhSi (Pnma)", "note": "The mean Hall coefficient's sign depends on the scattering: r²SCAN's for equal paths is the opposite of that for equal times, and so may be wrong. In r²SCAN its bands' parts of the mean Hall coefficient for equal paths nearly cancel, so unequal scattering could change even its sign.", "r²SCAN": 3.48, "PBEsol": 4.06, "LAK": 2.63, "HSE06": 2.77, "r²SCAN with spin–orbit coupling": 3.4}, {"member": "NbPdSi (Pnma)", "note": "In HSE06 the program warned of a possible lower state, with a gap or unpaired spins, though true metals can get that warning too. None was searched for. In r²SCAN its bands' parts of the mean Hall coefficient for equal paths nearly cancel, so unequal scattering could change even its sign.", "r²SCAN": -2.9, "PBEsol": -2.96, "LAK": -2.79, "HSE06": -3.39, "r²SCAN with spin–orbit coupling": -3.04}, {"member": "NbIrSi (Pnma)", "note": "For a field along at least one axis, the Hall coefficient's sign depends on the scattering. In r²SCAN its bands' parts of the mean Hall coefficient for equal paths nearly cancel, so unequal scattering could change even its sign.", "r²SCAN": -3.33, "PBEsol": -2.7, "LAK": -3.74, "HSE06": -5.05, "r²SCAN with spin–orbit coupling": -4.07}, {"member": "NbPtSi (Pnma)", "note": "In HSE06 the program warned of a possible lower state, with a gap or unpaired spins, though true metals can get that warning too. None was searched for. In r²SCAN its bands' parts of the mean Hall coefficient for equal paths nearly cancel, so unequal scattering could change even its sign.", "r²SCAN": -3.25, "PBEsol": -3.44, "LAK": -3.23, "HSE06": -4.3, "r²SCAN with spin–orbit coupling": -3.13}], "agreement": {"margin": 0.05, "all methods": {"on_each_member's_sign": {"agree": 6, "disagree": 0}, "on_each_pair's_order": {"agree": 12, "disagree": 3}}, "PBEsol against r²SCAN": {"on_each_member's_sign": {"agree": 6, "disagree": 0}, "on_each_pair's_order": {"agree": 13, "disagree": 2}, "mean_difference": 0.447, "mean_absolute_difference_as_percent_of_the_mean_size": 16.8, "mean_absolute_difference_in_changes_between_members_as_percent_of_their_mean_size": 18.9}, "LAK against r²SCAN": {"on_each_member's_sign": {"agree": 6, "disagree": 0}, "on_each_pair's_order": {"agree": 15, "disagree": 0}, "mean_difference": -0.262, "mean_absolute_difference_as_percent_of_the_mean_size": 9.7, "mean_absolute_difference_in_changes_between_members_as_percent_of_their_mean_size": 10.3}, "HSE06 against r²SCAN": {"on_each_member's_sign": {"agree": 6, "disagree": 0}, "on_each_pair's_order": {"agree": 14, "disagree": 1}, "mean_difference": -1.17, "mean_absolute_difference_as_percent_of_the_mean_size": 37.1, "mean_absolute_difference_in_changes_between_members_as_percent_of_their_mean_size": 24.6}, "r²SCAN with spin–orbit coupling against r²SCAN": {"on_each_member's_sign": {"agree": 6, "disagree": 0}, "on_each_pair's_order": {"agree": 15, "disagree": 0}, "mean_difference": -0.127, "mean_absolute_difference_as_percent_of_the_mean_size": 6.1, "mean_absolute_difference_in_changes_between_members_as_percent_of_their_mean_size": 8.4}}}, {"quantity": "the mean weak-field Hall coefficient at 295 K, for equal relaxation times, in 1e-10 m³/C", "methods_and_checks": ["Plane-wave PAW DFT, on perfect crystals at zero pressure, some of which may really be disordered, or stable only at another pressure or temperature. The main method is r²SCAN. Every method takes the main one's 0 K lattice. The transport is semiclassical, and the scattering isn't calculated: all states are assumed to have equal times. The mean is a third of the Hall tensor's trace, and is negative for electrons. Our Hall coefficients missed their lab check, which was fixed beforehand for equal paths. In 15 nonmagnetic compounds at room temperature, two of them silicides and none an aluminide, the main method's differed from the measured ones by a median 59%, with one sign wrong, and 5 of 14 elements' signs were wrong too. For equal times the compounds' differed by 57%, with no sign wrong. With the phonons' own scattering they differed by 39%, with no sign wrong, in the 14 that gave a value. Most of the measurements are of films or were read off figures, and three doubtful ones were left out. Other studies of three of our worst misses, which we looked for only afterwards, differ from those used by up to tenfold and lie nearer to ours, so these figures may overstate our errors up to twofold."], "members": [{"member": "NbCoSi (Pnma)", "note": "In HSE06 the program warned of a possible lower state, with a gap or unpaired spins, though true metals can get that warning too. None was searched for. The mean Hall coefficient's sign depends on the scattering: r²SCAN's for equal paths is the opposite of that for equal times, and so may be wrong. In r²SCAN its bands' parts of the mean Hall coefficient for equal paths nearly cancel, so unequal scattering could change even its sign.", "r²SCAN": -7.2, "PBEsol": -8.09, "LAK": -4.82, "HSE06": -6.72, "r²SCAN with spin–orbit coupling": -7.16}, {"member": "NbNiSi (Pnma)", "note": "In HSE06 the program warned of a possible lower state, with a gap or unpaired spins, though true metals can get that warning too. None was searched for. For a field along at least one axis, the Hall coefficient's sign depends on the scattering. In r²SCAN its bands' parts of the mean Hall coefficient for equal paths nearly cancel, so unequal scattering could change even its sign.", "r²SCAN": -4.5, "PBEsol": -3.83, "LAK": -4.94, "HSE06": -5.57, "r²SCAN with spin–orbit coupling": -4.27}, {"member": "NbRhSi (Pnma)", "note": "The mean Hall coefficient's sign depends on the scattering: r²SCAN's for equal paths is the opposite of that for equal times, and so may be wrong. In r²SCAN its bands' parts of the mean Hall coefficient for equal paths nearly cancel, so unequal scattering could change even its sign.", "r²SCAN": -7.17, "PBEsol": -5.73, "LAK": -8.35, "HSE06": -11.6, "r²SCAN with spin–orbit coupling": -8.59}, {"member": "NbPdSi (Pnma)", "note": "In HSE06 the program warned of a possible lower state, with a gap or unpaired spins, though true metals can get that warning too. None was searched for. In r²SCAN its bands' parts of the mean Hall coefficient for equal paths nearly cancel, so unequal scattering could change even its sign.", "r²SCAN": -4.54, "PBEsol": -4.63, "LAK": -4.37, "HSE06": -4.91, "r²SCAN with spin–orbit coupling": -4.03}, {"member": "NbIrSi (Pnma)", "note": "For a field along at least one axis, the Hall coefficient's sign depends on the scattering. In r²SCAN its bands' parts of the mean Hall coefficient for equal paths nearly cancel, so unequal scattering could change even its sign.", "r²SCAN": -7.03, "PBEsol": -6.91, "LAK": -7.36, "HSE06": -8.18, "r²SCAN with spin–orbit coupling": -10.9}, {"member": "NbPtSi (Pnma)", "note": "In HSE06 the program warned of a possible lower state, with a gap or unpaired spins, though true metals can get that warning too. None was searched for. In r²SCAN its bands' parts of the mean Hall coefficient for equal paths nearly cancel, so unequal scattering could change even its sign.", "r²SCAN": -2.47, "PBEsol": -2.89, "LAK": -2.14, "HSE06": -2.87, "r²SCAN with spin–orbit coupling": -0.294}], "agreement": {"margin": 0.05, "all methods": {"on_each_member's_sign": {"agree": 6, "disagree": 0}, "on_each_pair's_order": {"agree": 10, "disagree": 5}}, "PBEsol against r²SCAN": {"on_each_member's_sign": {"agree": 6, "disagree": 0}, "on_each_pair's_order": {"agree": 12, "disagree": 1, "too_close_to_tell": 2}, "mean_difference": 0.138, "mean_absolute_difference_as_percent_of_the_mean_size": 11.0, "mean_absolute_difference_in_changes_between_members_as_percent_of_their_mean_size": 44.3}, "LAK against r²SCAN": {"on_each_member's_sign": {"agree": 6, "disagree": 0}, "on_each_pair's_order": {"agree": 11, "disagree": 2, "too_close_to_tell": 2}, "mean_difference": 0.155, "mean_absolute_difference_as_percent_of_the_mean_size": 14.7, "mean_absolute_difference_in_changes_between_members_as_percent_of_their_mean_size": 60.4}, "HSE06 against r²SCAN": {"on_each_member's_sign": {"agree": 6, "disagree": 0}, "on_each_pair's_order": {"agree": 12, "disagree": 1, "too_close_to_tell": 2}, "mean_difference": -1.16, "mean_absolute_difference_as_percent_of_the_mean_size": 24.0, "mean_absolute_difference_in_changes_between_members_as_percent_of_their_mean_size": 80.7}, "r²SCAN with spin–orbit coupling against r²SCAN": {"on_each_member's_sign": {"agree": 6, "disagree": 0}, "on_each_pair's_order": {"agree": 11, "disagree": 2, "too_close_to_tell": 2}, "mean_difference": -0.389, "mean_absolute_difference_as_percent_of_the_mean_size": 25.1, "mean_absolute_difference_in_changes_between_members_as_percent_of_their_mean_size": 106.0}}}, {"quantity": "the transverse magnetoresistance at 295 K, in 10 T and for a path of 10 nm, in %", "methods_and_checks": ["Plane-wave PAW DFT, on perfect crystals at zero pressure, some of which may really be disordered, or stable only at another pressure or temperature. The main method is r²SCAN. Every method takes the main one's 0 K lattice. The transport is semiclassical, and the scattering isn't calculated: all states are assumed to have equal paths. It's a mean over three axes at right angles, and has no lab check."], "members": [{"member": "NbCoSi (Pnma)", "note": "In HSE06 the program warned of a possible lower state, with a gap or unpaired spins, though true metals can get that warning too. None was searched for.", "r²SCAN": 2.1, "PBEsol": 2.4, "LAK": 2.0, "HSE06": 1.6, "r²SCAN with spin–orbit coupling": 2.5}, {"member": "NbNiSi (Pnma)", "note": "In HSE06 the program warned of a possible lower state, with a gap or unpaired spins, though true metals can get that warning too. None was searched for.", "r²SCAN": 2.4, "PBEsol": 2.4, "LAK": 2.5, "HSE06": 2.7, "r²SCAN with spin–orbit coupling": 3.4}, {"member": "NbRhSi (Pnma)", "r²SCAN": 2.7, "PBEsol": 2.6, "LAK": 2.8, "HSE06": 2.7, "r²SCAN with spin–orbit coupling": 2.7}, {"member": "NbPdSi (Pnma)", "note": "In HSE06 the program warned of a possible lower state, with a gap or unpaired spins, though true metals can get that warning too. None was searched for.", "r²SCAN": 2.5, "PBEsol": 2.6, "LAK": 2.5, "HSE06": 2.6, "r²SCAN with spin–orbit coupling": 3.4}, {"member": "NbIrSi (Pnma)", "r²SCAN": 2.0, "PBEsol": 2.0, "LAK": 2.0, "HSE06": 2.0, "r²SCAN with spin–orbit coupling": 1.9}, {"member": "NbPtSi (Pnma)", "note": "In HSE06 the program warned of a possible lower state, with a gap or unpaired spins, though true metals can get that warning too. None was searched for.", "r²SCAN": 2.7, "PBEsol": 2.8, "LAK": 2.7, "HSE06": 2.8, "r²SCAN with spin–orbit coupling": 3.6}], "agreement": {"margin": 0.01, "all methods": {"on_each_member's_sign": {"agree": 6, "disagree": 0}, "on_each_pair's_order": {"agree": 9, "disagree": 5, "too_close_to_tell": 1}}, "PBEsol against r²SCAN": {"on_each_member's_sign": {"agree": 6, "disagree": 0}, "on_each_pair's_order": {"agree": 12, "disagree": 0, "too_close_to_tell": 3}, "mean_difference": 0.0667, "mean_absolute_difference_as_percent_of_the_mean_size": 4.2, "mean_absolute_difference_in_changes_between_members_as_percent_of_their_mean_size": 44.4}, "LAK against r²SCAN": {"on_each_member's_sign": {"agree": 6, "disagree": 0}, "on_each_pair's_order": {"agree": 12, "disagree": 0, "too_close_to_tell": 3}, "mean_difference": 0.0167, "mean_absolute_difference_as_percent_of_the_mean_size": 2.1, "mean_absolute_difference_in_changes_between_members_as_percent_of_their_mean_size": 24.1}, "HSE06 against r²SCAN": {"on_each_member's_sign": {"agree": 6, "disagree": 0}, "on_each_pair's_order": {"agree": 11, "disagree": 2, "too_close_to_tell": 2}, "mean_difference": 0.0, "mean_absolute_difference_as_percent_of_the_mean_size": 6.9, "mean_absolute_difference_in_changes_between_members_as_percent_of_their_mean_size": 81.5}, "r²SCAN with spin–orbit coupling against r²SCAN": {"on_each_member's_sign": {"agree": 6, "disagree": 0}, "on_each_pair's_order": {"agree": 11, "disagree": 2, "too_close_to_tell": 2}, "mean_difference": 0.517, "mean_absolute_difference_as_percent_of_the_mean_size": 22.9, "mean_absolute_difference_in_changes_between_members_as_percent_of_their_mean_size": 161.1}}}]}